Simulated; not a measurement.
{"formula": "Rb4UBr7", "space_group": "C2/m", "property": "band gap", "method": {"name": "HSE06, without phonons or spin–orbit coupling", "program": "dft", "known_error": "We have no test on such magnets, and in our tests on four magnetic dioxides of actinides HSE06 missed the measured gap by 0.3 eV on average."}, "notes": ["Spin–orbit coupling, which is left out, splits a partly filled f shell, and may change this gap markedly.", "Coordinates of k are in the reciprocal axes of the conventional cell.", "The remaining notes are on the crystal's structure and ground state.", "The ground state's moments on uranium are the spins alone, without the orbital moments that spin–orbit coupling brings. The real moments on uranium, and their order, may be quite different, or they may vanish.", "r²SCAN+U can choose the wrong magnetic order, or give one to a crystal that really has none."], "caution": "The crystal's structure or ground state is in some doubt; see the notes after the results.", "structure": {"cell": {"a": 25.148, "b": 5.792, "c": 7.563, "beta": 106.22}, "sites": [["Rb", "4i", 0.2888, 0, 0.7854], ["Rb", "4i", 0.4142, 0, 0.3496], ["U", "2a", 0, 0, 0], ["Br", "2b", 0, 0.5, 0], ["Br", "4i", 0.0587, 0, 0.385], ["Br", "4i", 0.1087, 0, 0.9328], ["Br", "4i", 0.2813, 0, 0.2941]], "relaxed_in": "r²SCAN+U (U = 1 eV on uranium)", "starting_structure": "a calculated one from the Alexandria database"}, "values": {"band_gap_eV": 2.65, "gap_type": "direct", "valence_top_at": "Γ", "conduction_bottom_at": "Γ", "least_direct_gap_eV": 2.65, "band_gap_with_spin_orbit_eV": null, "sizes_of_the_largest_moments_within_atomic_spheres_μB": {"U": 2.76}}, "ground_state": {"method": "r²SCAN+U", "program": "dft", "energy_above_hull_meV_per_atom": 99, "band_gap_eV": 2.04, "band_gap_with_spin_orbit_eV": 1.8, "magnetic_order": "ferromagnetic", "kind_of_order_is_decided_in_this_method": false}, "notes_on_the_results": {"notes": ["Both edges belong to the majority spin.", "The valence bands are as high at the zone-boundary point k = (1, 0, 0), to within 0.01 eV.", "The conduction bands are as low at the zone-boundary point k = (0, 0, 0.5), to within 0.01 eV.", "HSE06 with spin–orbit coupling isn't set up here for magnets. The change that the coupling makes in r²SCAN+U would leave a gap of 2.40 eV, but what it does to this partly filled shell there needn't hold in HSE06.", "The remaining notes are on the crystal's structure and ground state.", "The magnetic order is undecided, since the lowest states are too close to rank with confidence."]}, "run_times": {"this_property": ["HSE06 single point with band energies, 2 runs (12 atoms, 15 k-points, bands at 5 k-points, spin-polarised): 3.6 to 6.2 min each on 16 vCPUs.", "PBEsol+U single point, 2 runs (12 atoms, 6 k-points, spin-polarised): 20 to 73 s each on 4 vCPUs (Intel Xeon).", "PBEsol+U search for the lowest filling of the orbitals (12 atoms, 6 k-points, spin-polarised, light settings): 59 s on 4 vCPUs (Intel Xeon).", "Together these used 2.8 vCPU-hours."]}}